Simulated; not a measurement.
{"series": "The ions of MoH₂₋ₙFₙ, in the gas", "what_changes": "the number of H ligands that F replaces, n", "about": "These values are gathered from the members' own records, and the series may have further members that aren't given here. A pair of members is compared in the methods that have both. The methods disagree on it if two put it in opposite orders, each by more than any stated margin, and it's otherwise too close to tell if one is within that margin. Signs are counted likewise. A percentage is null where the mean size is within the margin. Agreement between methods doesn't show that they're right.", "quantities": [{"quantity": "the vertical ionisation energy, in eV", "methods_and_checks": ["Single points in PySCF, in a triple-zeta basis with diffuse functions (quadruple zeta for CCSD(T)), on ωB97X-D3(BJ) structures, with a shared spin–orbit shift and, unless the value is vertical, zero-point energy. A member may never have been made. The check that follows covers only the members that are marked as within it. On 24 measured vertical ionisation energies of transition metals' compounds (d⁰ and d¹⁰ halides and oxides, metallocenes and two carbonyls), ωB97M-V is off by a mean of 0.22 eV (2.3%), which passes the limit of 5% that was set beforehand, as do its trends."], "members": [{"member": "MoH2", "ωB97M-V": 8.18, "PBE0-D3(BJ)": 8.33, "r²SCAN-D4": 8.42, "B2GP-PLYP-D3(BJ)": 8.24, "CCSD(T)": 8.27}, {"member": "MoHF", "ωB97M-V": 8.53, "PBE0-D3(BJ)": 8.67, "r²SCAN-D4": 8.78, "B2GP-PLYP-D3(BJ)": 8.6, "CCSD(T)": 8.66}, {"member": "MoF2", "ωB97M-V": 8.83, "PBE0-D3(BJ)": 8.97, "r²SCAN-D4": 9.04, "B2GP-PLYP-D3(BJ)": 8.9, "CCSD(T)": 8.99}], "agreement": {"margin": 0.05, "all methods": {"on_each_member's_sign": {"agree": 3, "disagree": 0}, "on_each_pair's_order": {"agree": 3, "disagree": 0}}, "PBE0-D3(BJ) against ωB97M-V": {"on_each_member's_sign": {"agree": 3, "disagree": 0}, "on_each_pair's_order": {"agree": 3, "disagree": 0}, "mean_difference": 0.143, "mean_absolute_difference_as_percent_of_the_mean_size": 1.7, "mean_absolute_difference_in_changes_between_members_as_percent_of_their_mean_size": 1.5}, "r²SCAN-D4 against ωB97M-V": {"on_each_member's_sign": {"agree": 3, "disagree": 0}, "on_each_pair's_order": {"agree": 3, "disagree": 0}, "mean_difference": 0.233, "mean_absolute_difference_as_percent_of_the_mean_size": 2.7, "mean_absolute_difference_in_changes_between_members_as_percent_of_their_mean_size": 6.2}, "B2GP-PLYP-D3(BJ) against ωB97M-V": {"on_each_member's_sign": {"agree": 3, "disagree": 0}, "on_each_pair's_order": {"agree": 3, "disagree": 0}, "mean_difference": 0.0667, "mean_absolute_difference_as_percent_of_the_mean_size": 0.8, "mean_absolute_difference_in_changes_between_members_as_percent_of_their_mean_size": 1.5}, "CCSD(T) against ωB97M-V": {"on_each_member's_sign": {"agree": 3, "disagree": 0}, "on_each_pair's_order": {"agree": 3, "disagree": 0}, "mean_difference": 0.127, "mean_absolute_difference_as_percent_of_the_mean_size": 1.5, "mean_absolute_difference_in_changes_between_members_as_percent_of_their_mean_size": 10.8}}}, {"quantity": "the adiabatic ionisation energy, in eV", "methods_and_checks": ["Single points in PySCF, in a triple-zeta basis with diffuse functions (quadruple zeta for CCSD(T)), on ωB97X-D3(BJ) structures, with a shared spin–orbit shift and, unless the value is vertical, zero-point energy. A member may never have been made. Each ion has the lowest form that any start reached. Other isomers weren't searched for, and may lie lower. The check that follows covers only the members that are marked as within it. On 23 measured adiabatic ionisation energies of transition metals' compounds (small oxides, carbonyls, Cp compounds and three monofluorides), ωB97M-V is off by a mean of 0.22 eV (2.9%), which passes the limit of 5% that was set beforehand, as do its trends."], "members": [{"member": "MoH2", "note": "MoH2⁺ has 1 new H–H contact at a bonding distance (0.77 Å). So this value isn't comparable with an intact ion's.", "ωB97M-V": 7.0, "PBE0-D3(BJ)": 7.12, "r²SCAN-D4": 7.32, "B2GP-PLYP-D3(BJ)": 6.96, "CCSD(T)": 7.01}, {"member": "MoHF", "ωB97M-V": 8.45, "PBE0-D3(BJ)": 8.57, "r²SCAN-D4": 8.7, "B2GP-PLYP-D3(BJ)": 8.52, "CCSD(T)": 8.59}, {"member": "MoF2", "ωB97M-V": 8.67, "PBE0-D3(BJ)": 8.78, "r²SCAN-D4": 8.89, "B2GP-PLYP-D3(BJ)": 8.75, "CCSD(T)": 8.84}], "agreement": {"margin": 0.05, "all methods": {"on_each_member's_sign": {"agree": 3, "disagree": 0}, "on_each_pair's_order": {"agree": 3, "disagree": 0}}, "PBE0-D3(BJ) against ωB97M-V": {"on_each_member's_sign": {"agree": 3, "disagree": 0}, "on_each_pair's_order": {"agree": 3, "disagree": 0}, "mean_difference": 0.117, "mean_absolute_difference_as_percent_of_the_mean_size": 1.5, "mean_absolute_difference_in_changes_between_members_as_percent_of_their_mean_size": 0.6}, "r²SCAN-D4 against ωB97M-V": {"on_each_member's_sign": {"agree": 3, "disagree": 0}, "on_each_pair's_order": {"agree": 3, "disagree": 0}, "mean_difference": 0.263, "mean_absolute_difference_as_percent_of_the_mean_size": 3.3, "mean_absolute_difference_in_changes_between_members_as_percent_of_their_mean_size": 6.0}, "B2GP-PLYP-D3(BJ) against ωB97M-V": {"on_each_member's_sign": {"agree": 3, "disagree": 0}, "on_each_pair's_order": {"agree": 3, "disagree": 0}, "mean_difference": 0.0367, "mean_absolute_difference_as_percent_of_the_mean_size": 0.8, "mean_absolute_difference_in_changes_between_members_as_percent_of_their_mean_size": 7.2}, "CCSD(T) against ωB97M-V": {"on_each_member's_sign": {"agree": 3, "disagree": 0}, "on_each_pair's_order": {"agree": 3, "disagree": 0}, "mean_difference": 0.107, "mean_absolute_difference_as_percent_of_the_mean_size": 1.3, "mean_absolute_difference_in_changes_between_members_as_percent_of_their_mean_size": 9.6}}}, {"quantity": "the adiabatic electron affinity, in eV", "methods_and_checks": ["Single points in PySCF, in a triple-zeta basis with diffuse functions (quadruple zeta for CCSD(T)), on ωB97X-D3(BJ) structures, with a shared spin–orbit shift and, unless the value is vertical, zero-point energy. A member may never have been made. Each ion has the lowest form that any start reached. Other isomers weren't searched for, and may lie lower. The check that follows covers only the members that are marked as within it. On 36 measured adiabatic electron affinities of transition metals' compounds (mostly oxides and carbonyls, with only two halides), ωB97M-V is off by a mean of 0.20 eV (9.8%), which passes the limit of 12% that was set beforehand, as do its trends."], "members": [{"member": "MoH2", "ωB97M-V": 1.02, "PBE0-D3(BJ)": 0.99, "r²SCAN-D4": 0.97, "B2GP-PLYP-D3(BJ)": 0.93, "CCSD(T)": 1.07}, {"member": "MoHF", "ωB97M-V": 1.21, "PBE0-D3(BJ)": 1.26, "r²SCAN-D4": 1.23, "B2GP-PLYP-D3(BJ)": 1.22, "CCSD(T)": 1.34}, {"member": "MoF2", "note": "The quartet of MoF2⁻ lies too close to its sextet to be sure of its spin.", "ωB97M-V": 1.29, "PBE0-D3(BJ)": 1.39, "r²SCAN-D4": 1.34, "B2GP-PLYP-D3(BJ)": 1.36, "CCSD(T)": 1.43}], "agreement": {"margin": 0.05, "all methods": {"on_each_member's_sign": {"agree": 3, "disagree": 0}, "on_each_pair's_order": {"agree": 3, "disagree": 0}}, "PBE0-D3(BJ) against ωB97M-V": {"on_each_member's_sign": {"agree": 3, "disagree": 0}, "on_each_pair's_order": {"agree": 3, "disagree": 0}, "mean_difference": 0.04, "mean_absolute_difference_as_percent_of_the_mean_size": 5.1, "mean_absolute_difference_in_changes_between_members_as_percent_of_their_mean_size": 48.1}, "r²SCAN-D4 against ωB97M-V": {"on_each_member's_sign": {"agree": 3, "disagree": 0}, "on_each_pair's_order": {"agree": 3, "disagree": 0}, "mean_difference": 0.00667, "mean_absolute_difference_as_percent_of_the_mean_size": 3.4, "mean_absolute_difference_in_changes_between_members_as_percent_of_their_mean_size": 37.0}, "B2GP-PLYP-D3(BJ) against ωB97M-V": {"on_each_member's_sign": {"agree": 3, "disagree": 0}, "on_each_pair's_order": {"agree": 3, "disagree": 0}, "mean_difference": -0.00333, "mean_absolute_difference_as_percent_of_the_mean_size": 4.8, "mean_absolute_difference_in_changes_between_members_as_percent_of_their_mean_size": 59.3}, "CCSD(T) against ωB97M-V": {"on_each_member's_sign": {"agree": 3, "disagree": 0}, "on_each_pair's_order": {"agree": 3, "disagree": 0}, "mean_difference": 0.107, "mean_absolute_difference_as_percent_of_the_mean_size": 9.1, "mean_absolute_difference_in_changes_between_members_as_percent_of_their_mean_size": 33.3}}}, {"quantity": "the peak of the total cross section for ionisation by electrons, in Å²", "methods_and_checks": ["The binary-encounter-Bethe (BEB) model, on PySCF's Hartree–Fock orbitals with its threshold moved to DFT's ionisation energy, or on G₀W₀'s levels from ωB97X-D3(BJ). Both have core potentials beyond Ne. On 1 measured peak cross section of a transition metal's compound, BEB on Hartree–Fock's levels is off by 0.30 Å² (2.0%), but that is too few to judge."], "members": [{"member": "MoH2", "BEB on Hartree–Fock's levels": 6.77, "BEB on G₀W₀'s levels": 7.75}, {"member": "MoHF", "BEB on Hartree–Fock's levels": 6.39, "BEB on G₀W₀'s levels": 7.59}, {"member": "MoF2", "BEB on Hartree–Fock's levels": 6.38, "BEB on G₀W₀'s levels": 7.78}], "agreement": {"BEB on G₀W₀'s levels against BEB on Hartree–Fock's levels": {"on_each_member's_sign": {"agree": 3, "disagree": 0}, "on_each_pair's_order": {"agree": 1, "disagree": 2}, "mean_difference": 1.19, "mean_absolute_difference_as_percent_of_the_mean_size": 18.3, "mean_absolute_difference_in_changes_between_members_as_percent_of_their_mean_size": 107.7}}}, {"quantity": "the mean static electronic polarisability, in Å³", "methods_and_checks": ["ωB97M-V without its VV10 term, in PySCF, with all electrons in x2c-TZVPPall and diffuse functions. The polarisability is the electronic part alone, from the dipole in small static fields. The check that follows covers only the members that are marked as within it. On 16 measured polarisabilities (of hydrides, halides, three metallocenes and OsO4), ωB97M-V is off by a mean of 0.31 Å³ (3.6%), which passes the limit of 6% that was set beforehand, as do its trends."], "members": [{"member": "MoH2", "ωB97M-V": 8.4}, {"member": "MoHF", "ωB97M-V": 7.44}, {"member": "MoF2", "ωB97M-V": 6.54}]}]}